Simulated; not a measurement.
{"formula": "MgZnTe2", "space_group": "Pmn2_1", "property": "lattice thermal conductivity", "of": {"temperature_K": 300}, "method": {"name": "the phonons' Boltzmann equation with three-phonon, four-phonon and isotope scattering, and wave-like tunnelling between branches, on forces from r²SCAN+rVV10", "program": "The DFT code, phono3py 4.13 and FourPhonon 1.3, with our own scripts for the force constants", "known_error": "In our test of r²SCAN near 300 K on 44 crystals that are bonded in three dimensions, it lay typically 13% above single crystals' measured values and 50% above polycrystals', and one in ten was off by a factor of 2."}, "notes": ["Mg and Zn are ordered here on sites with like surroundings, over which a real sample may mix them at random. The conductivity is the ordered model's. Scattering by disorder is left out, so the disordered alloy's may be several times lower, above all where it mixes unlike masses.", "The conductivity is a mean over directions, for the perfect lattice as it is at 0 K, whether or not that survives to this temperature.", "The force constants were fitted to the forces in 178 randomly displaced supercells, with Born charges found by perturbation theory with r²SCAN.", "The strongest bonds set the cubic forces' share, which says little of a loosely held atom.", "The carriers' medians are weighted by the heat that each mode carries, and that of the free path needn't be the product of the other two. These medians follow whichever modes still carry the heat, so more scattering can raise them.", "Branches are counted from the lowest at each wavevector.", "The phonons' mesh has 1,377 wavevectors, and a listed mode's share of the heat is that of all its equivalent wavevectors together. The modes nearest Γ also stand for the longer waves that the mesh misses, so their shares, and those of the lowest frequencies, depend on the mesh. The four-phonon rates are sampled at random, so the lifetime and share of a mode that is scattered mostly that way can be far off.", "Tunnelling between branches is in the conductivity, and is left out of the shares of the heat and of the medians.", "The grains' walls are taken to scatter every phonon. The values by axis within one grain include tunnelling.", "An element's sites are numbered in the order in which the structure lists them.", "Wavevectors q are in the reciprocal axes of the conventional cell.", "The values leave out spin–orbit coupling.", "The remaining notes are on the crystal's structure and ground state.", "The gap in r²SCAN+rVV10 is typically 20 to 30% too narrow, by our tests.", "With spin–orbit coupling a gap in r²SCAN+rVV10 is usually too narrow, so it needn't be nearer the real one than the gap without."], "caution": "The crystal's structure or ground state is in some doubt; see the notes after the results.", "values": {"conductivity_W_per_m_K": 9.3, "conductivity_by_axis_W_per_m_K": {"a": 10, "b": 8.8, "c": 9.2}, "isotopically_pure_conductivity_W_per_m_K": 9.6, "conductivity_in_100_nm_grains_W_per_m_K": 4.1, "conductivity_by_axis_within_one_100_nm_grain_W_per_m_K": {"a": 4.8, "b": 3.8, "c": 3.8}, "frequency_below_which_heat_is_carried_in_100_nm_grains_cm-1": {"50%": 49, "90%": 89}, "percent_of_heat_by_the_lowest_three_branches_in_100_nm_grains": 49, "lattice_thermal_diffusivity_mm2_per_s": 7.3, "isochoric_heat_capacity_MJ_per_m3_K": 1.28, "heat_carriers": {"median_free_path_nm": 180, "median_speed_km_per_s": 1.8, "median_lifetime_ps": 100, "percent_of_heat_capacity_that_carries_half_the_heat": 1.1}, "frequency_below_which_heat_is_carried_cm-1": {"50%": 31, "90%": 71}, "percent_of_heat_by_frequency_cm-1": {"0 to 20": 20, "20 to 30": 27, "30 to 40": 17, "40 to 50": 10, "50 to 60": 8, "60 to 70": 7, "70 to 80": 3, "80 to 90": 3, "over 90": 4}, "percent_of_heat_by_branch": {"1": 23, "2": 27, "3": 23, "4": 4, "5": 4, "6": 3, "7 to 24": 16}, "modes_that_carry_the_most_heat": [{"branch": 3, "at": "q = (0, 0, 1/9)", "equivalent_wavevectors": 2, "frequency_cm-1": 21, "speed_km_per_s": 4.0, "lifetime_ps": 350, "percent_of_heat": 3.0}, {"branch": 3, "at": "q = (1/17, 1/9, 1/9)", "equivalent_wavevectors": 8, "frequency_cm-1": 31, "speed_km_per_s": 3.6, "lifetime_ps": 140, "percent_of_heat": 2.7}, {"branch": 3, "at": "q = (0, 1/9, 1/9)", "equivalent_wavevectors": 4, "frequency_cm-1": 27, "speed_km_per_s": 3.7, "lifetime_ps": 220, "percent_of_heat": 2.6}, {"branch": 3, "at": "q = (0, 1/9, 0)", "equivalent_wavevectors": 2, "frequency_cm-1": 18, "speed_km_per_s": 3.8, "lifetime_ps": 330, "percent_of_heat": 2.4}, {"branch": 3, "at": "q = (1/17, 1/9, 0)", "equivalent_wavevectors": 4, "frequency_cm-1": 25, "speed_km_per_s": 3.6, "lifetime_ps": 220, "percent_of_heat": 2.4}, {"branch": 3, "at": "q = (1/17, 0, 1/9)", "equivalent_wavevectors": 4, "frequency_cm-1": 25, "speed_km_per_s": 3.6, "lifetime_ps": 190, "percent_of_heat": 2.1}, {"branch": 2, "at": "q = (1/17, 1/9, 1/9)", "equivalent_wavevectors": 8, "frequency_cm-1": 17, "speed_km_per_s": 2.1, "lifetime_ps": 310, "percent_of_heat": 2.0}, {"branch": 3, "at": "q = (1/17, 0, 0)", "equivalent_wavevectors": 2, "frequency_cm-1": 17, "speed_km_per_s": 3.8, "lifetime_ps": 260, "percent_of_heat": 1.6}], "heat_capacity_weighted_anharmonic_linewidth_percent_of_frequency": 1.0, "cubic_forces_at_classical_thermal_displacements_percent_of_harmonic": 23, "four_phonon_percent_of_heat_carrying_phonons_scattering": 19, "tunnelling_percent_of_conductivity": 1}, "structure": {"cell": {"a": 4.396, "b": 7.728, "c": 7.226}, "sites": [["Mg", "2a", 0, 0.086, 0], ["Zn", "2a", 0, 0.4233, 0.4981], ["Te", "2a", 0, 0.0997, 0.617], ["Te", "2a", 0, 0.4262, 0.1305]], "relaxed_in": "r²SCAN+rVV10", "starting_structure": "a calculated one from the Alexandria database"}, "ground_state": {"method": "r²SCAN+rVV10", "program": "dft", "energy_above_hull_meV_per_atom": 21, "magnetic_order": "none"}, "notes_on_the_results": {"notes": ["The conductivity would be 26% higher without four-phonon scattering, and 1% lower in the relaxation-time approximation.", "Our own correction for the longest sound waves, which phono3py's mesh samples poorly, gives 11% of the conductivity.", "By the fitted force constants, the lowest optical mode at Γ is 39 cm⁻¹, moving the atoms mostly along a, with 77% of its kinetic energy on Te (56% on Te1 and 21% on Te2), 12% on Zn and 10% on Mg; and the lowest mode of the waves that double the cell, at q = (0, 1/2, 0), is 30 cm⁻¹, moving the atoms mostly along a, with 64% of its kinetic energy on Te (64% on Te2) and 36% on Zn. Under 40 cm⁻¹ the fit can be off by tens of cm⁻¹, and can hide a weak instability. A mode can be low because its atoms are heavy, so these shares needn't show which atom is held most loosely.", "A separate calculation of its harmonic spectrum, by frozen waves, found no imaginary mode at its own wavevectors.", "The remaining notes are on the crystal's structure and ground state.", "Another structure of this formula, one from Alexandria in space group I-42d, lies 5 meV per atom below the crystal."]}, "run_times": {"this_property": ["Drawing of randomly displaced supercells: 1 s on 4 vCPUs (AMD EPYC).", "r²SCAN+rVV10 single point, 158 runs: from 6 s (24 atoms, 12 k-points) to 23 s (40 atoms, 2×2×2 k-mesh) on 16 vCPUs, summing to 29 min.", "r²SCAN+rVV10 single point, 24 runs (24 atoms): from 14 s to 23 s (both of those: 2×2×2 k-mesh) on 4 vCPUs (AMD EPYC), summing to 7.5 min.", "r²SCAN DFPT permittivity and Born charges with their ground state (8 atoms, 60 k-points, 200-point k-mesh for the density and further k-points of its own for the field's response): 43 s on 16 vCPUs (AMD EPYC).", "phono3py and FourPhonon, phonon Boltzmann transport with three-phonon scattering and randomly sampled four-phonon processes, after a fit of force constants to given forces (8 atoms, 1,377 three-phonon q-points): 4.2 min on 16 vCPUs (AMD EPYC).", "Together these used 9.4 vCPU-hours."]}}